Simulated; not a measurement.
{"material": "amorphous SiO₂/largely crystalline HfO₂ with an oxide layer of 50% Dy and 50% Gd", "family": "dipole layers between amorphous silica and largely crystalline hafnia", "design": {"dopant": "Dy", "codopant": "Gd", "share": 50}, "added_cations_1e14_per_cm2": {"Dy": 3.63, "Gd": 3.63}, "method": "Learned potentials made this structure. NEP89 quenched the two films, and PET-MAD relaxed them, and then, with every mass set to 25 u, melted the middle of the stack at 5000 K, held it at 3200 K for 4.5 ps, cooled it to 1400 K in 9 ps and then to 100 K, and relaxed it. r²SCAN in VASP at 420 eV (PAW, Γ point, dipole correction) then relaxed it for up to 12 steps, towards 0.12 eV/Å. Atoms tagged 0 stayed where the potentials put them, and those tagged 2 moved as one body. A threshold shift is the vacuum step of a blank, which is the same stack with a layer of HfO₂, less this stack's. The learned potential is poor for open 4f shells, so it melted Y in place of Dy, and only the DFT relaxation tells the two apart. There Dy is trivalent, with its 4f electrons held in the core, so their levels are left out of the gap. The learned potential is poor for open 4f shells, so it melted Y in place of Gd, and only the DFT relaxation tells the two apart. There Gd is trivalent, with its 4f electrons held in the core, so their levels are left out of the gap. Our DFT code has no PAW file of Eu, Gd or Yb with 4f in the core, so VASP calculated these cells. The undoped ones are our DFT code's.", "check_against_measurements": "This method missed its check: for six elements, differences between mean shifts were 0.32 V off, where 0.25 was allowed and predicting no change gives 0.44. That supports a large change's direction, and not its size. The other quantities are unchecked. Measured with Dy alone, in other stacks: about −0.25 V from a 1 nm cap, of which an unknown share reached the interface (Van Elshocht et al., Journal of Vacuum Science and Technology B 27, 209, 2009). Measured with Gd alone, in other stacks: about −0.35 V from a cap of unknown dose, though +0.11 V without the gate's silicon overlayer (Caraveo-Frescas et al., Applied Physics Letters, 2012).", "limits": "There is no silicon channel, gate metal or fixed charge, and the layer was put at the interface by hand. The potentials have no explicit long-range electrostatics. PET-MAD's energies favour large dipoles more than r²SCAN's do, so it probably exaggerates differences between layers. The slab's free faces can set its gap. The melt's height is fixed by an assumed volume for each oxide, which the added thickness mostly repeats.", "note": "This is one small glass. Its step scatters from glass to glass by 0.6 to 1.2 V, depending on the layer, so only the mean of many is a prediction. A state's shares are of its weight inside VASP's PAW spheres, and another division would give other shares.", "caution": "Some of these results are doubtful; see the notes after them.", "zero_of_the_shifts": "The blank only adds HfO₂ to HfO₂, which should shift nothing, yet its vacuum step lies 0.26 ± 0.05 V from that of the stack with no layer, for an unknown cause. So the zero of these shifts is unsure by about that much, and those from the blank were mostly more negative than the measured ones.", "threshold_shift_of_all_cells_V": {"mean": -0.397, "standard_error": 0.07, "cells": 128, "mean_from_the_stack_with_no_layer": -0.133}, "r2SCAN": {"vacuum_step_hafnia_less_silica_eV": -0.702, "slab_gap_eV": 4.235, "highest_filled_state_shares": {"O": 0.9, "Si": 0.0, "Hf": 0.02, "Dy": 0.03, "Gd": 0.05}, "lowest_empty_state_shares": {"O": 0.14, "Si": 0.0, "Hf": 0.86, "Dy": 0.0, "Gd": 0.0}, "threshold_shift_V": -0.891, "largest_force_left_eV_per_angstrom": 0.153, "dopants": {"Dy": {"effective_coordination_number": 5.17, "oxygen_bond_angstrom": 2.239, "share_of_its_oxygens_on_Si": 0.37, "share_of_its_oxygens_on_Hf": 0.68}, "Gd": {"effective_coordination_number": 5.14, "oxygen_bond_angstrom": 2.262, "share_of_its_oxygens_on_Si": 0.33, "share_of_its_oxygens_on_Hf": 0.67}}, "Si_O_Si_bridges": 43, "oxygens_on_one_Si": 10, "O_O_bonds": 0}, "structure_from_the_learned_potentials": {"cell_angstrom": [10.5, 10.5, 29.0], "elements": "O O O Si O O Si O O Si Si Si O O Si Si O Si O Si O Si Si Si O O Si O Si O O O Si Si O O Si O O Si O O Si O O O O O O O O O O Si O Si Si O O Si O O O O O O O O Si O O O O O O O Hf Hf Hf Hf Hf Hf O Hf O Hf O O O O Hf O Hf O O O Hf O O Hf O O O O O O Hf Hf O O O O Hf Hf O O O O O O O O O O Hf O O O O O Hf Hf Hf Hf O Hf O Hf O O O O O Hf O Dy O O Gd Dy O Gd O Gd Gd O O Dy O O Dy O O O", "tags": "10010000100000111011110111110010001010000100001011110011000110000111010121122221211111121222112222112211111121212121211121222121221122221212122111111111111111111111", "positions_angstrom": [[1.147, 9.674, 13.198], [1.394, 6.51, 7.403], [8.62, 4.161, 5.146], [9.66, 5.878, 10.485], [8.257, 10.079, 8.686], [5.277, 7.773, 5.618], [3.845, 8.242, 6.186], [9.301, 0.424, 6.584], [5.026, 8.334, 10.106], [4.896, 7.31, 8.896], [1.675, 0.043, 8.771], [8.517, 4.153, 8.274], [9.757, 8.275, 7.317], [2.667, 0.768, 7.734], [8.349, 10.304, 10.362], [7.045, 2.566, 11.095], [4.968, 0.282, 10.649], [6.628, 7.547, 6.472], [4.453, 5.971, 9.752], [3.559, 1.044, 10.724], [3.856, 2.257, 9.722], [8.104, 4.744, 15.356], [4.367, 3.67, 6.188], [5.561, 9.375, 11.208], [9.737, 9.948, 11.158], [0.068, 4.905, 11.395], [7.498, 5.482, 12.286], [8.52, 6.494, 11.538], [2.022, 5.938, 6.021], [6.277, 7.185, 8.038], [7.168, 9.443, 11.056], [3.202, 4.806, 6.054], [3.911, 0.792, 6.724], [8.727, 9.536, 7.235], [6.408, 2.806, 9.621], [3.847, 7.892, 7.79], [10.192, 10.335, 12.733], [3.892, 2.138, 5.766], [4.679, 3.568, 7.778], [0.535, 7.675, 8.124], [0.061, 2.708, 6.315], [7.807, 3.859, 11.819], [7.195, 4.681, 5.816], [7.486, 8.92, 6.404], [1.434, 8.998, 8.368], [0.747, 5.16, 5.304], [6.711, 4.792, 16.162], [3.81, 9.864, 5.943], [10.431, 6.983, 9.531], [8.093, 1.368, 10.879], [5.955, 5.832, 11.99], [6.414, 1.141, 16.511], [7.202, 4.192, 7.354], [10.064, 4.243, 5.965], [8.731, 3.254, 14.907], [4.413, 5.728, 11.38], [5.148, 2.332, 8.706], [7.341, 6.294, 5.755], [0.371, 0.977, 8.57], [4.433, 2.876, 12.57], [2.281, 0.154, 10.283], [2.702, 7.331, 5.431], [9.688, 4.899, 7.417], [8.979, 2.593, 8.39], [5.714, 4.137, 5.338], [3.99, 4.171, 11.705], [3.343, 6.552, 12.258], [8.558, 4.994, 9.614], [9.943, 1.676, 7.439], [3.133, 1.698, 16.192], [5.21, 1.019, 7.72], [4.917, 9.132, 12.638], [9.99, 0.846, 23.854], [3.024, 7.058, 19.849], [6.726, 1.936, 19.62], [1.24, 3.239, 21.838], [2.993, 4.656, 22.32], [1.24, 1.993, 23.426], [8.246, 7.238, 23.429], [9.872, 5.849, 18.357], [6.492, 4.657, 22.319], [8.399, 3.099, 19.694], [4.775, 6.956, 17.796], [8.219, 8.387, 19.626], [9.447, 5.219, 16.202], [2.96, 0.357, 17.648], [6.442, 9.683, 20.115], [8.252, 8.487, 21.847], [8.113, 9.911, 17.981], [1.242, 5.766, 22.039], [9.993, 9.902, 22.332], [1.244, 8.488, 21.846], [1.09, 3.106, 19.75], [10.054, 4.517, 20.154], [9.996, 8.534, 23.809], [2.992, 8.536, 23.802], [8.242, 1.991, 23.424], [2.99, 3.289, 23.794], [8.183, 7.089, 18.0], [6.546, 5.752, 18.389], [9.991, 3.287, 23.8], [4.741, 0.518, 22.035], [9.962, 9.621, 20.136], [3.524, 7.057, 14.944], [4.659, 9.548, 17.984], [9.988, 1.911, 20.122], [4.614, 8.262, 19.734], [10.301, 3.144, 16.364], [4.743, 5.77, 22.031], [1.145, 6.816, 18.07], [6.489, 3.287, 23.79], [2.992, 4.035, 20.029], [2.99, 9.904, 22.328], [4.556, 8.265, 16.205], [2.996, 6.093, 23.848], [6.468, 4.444, 20.226], [8.244, 0.514, 22.04], [9.104, 2.349, 17.776], [0.288, 1.196, 16.071], [4.308, 3.298, 14.101], [2.991, 0.848, 23.85], [6.428, 7.161, 19.852], [1.239, 0.516, 22.041], [4.739, 3.244, 21.836], [6.491, 9.905, 22.328], [1.703, 1.581, 18.674], [6.493, 6.094, 23.847], [4.468, 1.569, 18.539], [8.247, 3.239, 21.838], [8.244, 5.767, 22.036], [6.279, 0.413, 18.394], [4.926, 3.11, 19.782], [4.74, 1.994, 23.42], [4.745, 7.24, 23.426], [9.992, 6.092, 23.852], [9.993, 4.654, 22.324], [8.19, 4.616, 18.441], [1.243, 7.239, 23.43], [0.815, 4.148, 17.924], [6.494, 8.536, 23.8], [3.036, 9.605, 20.198], [4.743, 8.492, 21.844], [6.489, 0.847, 23.848], [1.292, 8.247, 19.639], [3.318, 4.587, 16.249], [4.919, 3.041, 16.296], [0.117, 1.434, 12.814], [6.292, 8.714, 15.556], [3.041, 8.473, 13.374], [2.845, 5.016, 14.324], [1.408, 9.537, 18.06], [10.198, 0.476, 18.406], [9.017, 10.062, 13.805], [7.79, 10.162, 15.589], [1.8, 1.12, 14.55], [5.016, 4.285, 18.197], [3.198, 9.673, 15.578], [2.922, 5.507, 18.148], [1.058, 3.545, 14.51], [3.334, 1.659, 12.249], [9.987, 3.451, 12.937], [9.911, 7.19, 19.882], [7.945, 5.45, 13.85], [5.886, 2.294, 12.193]]}, "structure_after_r2SCAN": {"cell_angstrom": [10.5, 10.5, 29.0], "elements": "O O O Si O O Si O O Si Si Si O O Si Si O Si O Si O Si Si Si O O Si O Si O O O Si Si O O Si O O Si O O Si O O O O O O O O O O Si O Si Si O O Si O O O O O O O O Si O O O O O O O Hf Hf Hf Hf Hf Hf O Hf O Hf O O O O Hf O Hf O O O Hf O O Hf O O O O O O Hf Hf O O O O Hf Hf O O O O O O O O O O Hf O O O O O Hf Hf Hf Hf O Hf O Hf O O O O O Hf O Dy O O Gd Dy O Gd O Gd Gd O O Dy O O Dy O O O", "tags": "10010000100000111011110111110010001010000100001011110011000110000111010121122221211111121222112222112211111121212121211121222121221122221212122111111111111111111111", "positions_angstrom": [[1.124, 9.578, 13.047], [1.394, 6.51, 7.403], [8.62, 4.161, 5.146], [9.682, 5.891, 10.424], [8.257, 10.079, 8.686], [5.277, 7.773, 5.618], [3.845, 8.242, 6.186], [9.301, 0.424, 6.584], [5.049, 8.296, 10.116], [4.896, 7.31, 8.896], [1.675, 0.043, 8.771], [8.517, 4.153, 8.274], [9.757, 8.275, 7.317], [2.667, 0.768, 7.734], [8.377, 10.316, 10.327], [7.093, 2.563, 11.07], [4.989, 0.25, 10.551], [6.628, 7.547, 6.472], [4.43, 5.934, 9.637], [3.581, 1.002, 10.676], [3.836, 2.226, 9.681], [8.14, 4.866, 15.133], [4.367, 3.67, 6.188], [5.595, 9.373, 11.174], [9.802, 9.928, 10.995], [0.102, 4.887, 11.269], [7.51, 5.552, 12.154], [8.568, 6.554, 11.442], [2.022, 5.938, 6.021], [6.277, 7.185, 8.038], [7.194, 9.476, 11.035], [3.202, 4.806, 6.054], [3.911, 0.792, 6.724], [8.727, 9.536, 7.235], [6.41, 2.797, 9.615], [3.847, 7.892, 7.79], [10.258, 10.336, 12.552], [3.892, 2.138, 5.766], [4.679, 3.568, 7.778], [0.535, 7.675, 8.124], [0.061, 2.708, 6.315], [7.797, 3.901, 11.754], [7.195, 4.681, 5.816], [7.486, 8.92, 6.404], [1.434, 8.998, 8.368], [0.747, 5.16, 5.304], [6.77, 4.903, 15.975], [3.81, 9.864, 5.943], [10.458, 6.998, 9.509], [8.172, 1.394, 10.842], [5.986, 5.898, 11.796], [6.413, 1.154, 16.223], [7.202, 4.192, 7.354], [10.064, 4.243, 5.965], [8.753, 3.384, 14.636], [4.458, 5.633, 11.245], [5.148, 2.332, 8.706], [7.341, 6.294, 5.755], [0.371, 0.977, 8.57], [4.537, 2.803, 12.489], [2.293, 0.118, 10.275], [2.702, 7.331, 5.431], [9.688, 4.899, 7.417], [8.979, 2.593, 8.39], [5.714, 4.137, 5.338], [4.202, 4.042, 11.52], [3.335, 6.349, 12.133], [8.542, 5.025, 9.582], [9.943, 1.676, 7.439], [3.25, 1.491, 16.106], [5.21, 1.019, 7.72], [4.916, 9.12, 12.573], [10.053, 1.005, 23.491], [3.067, 7.245, 19.548], [6.81, 2.09, 19.28], [1.304, 3.398, 21.475], [3.056, 4.815, 21.956], [1.304, 2.152, 23.063], [8.31, 7.397, 23.066], [9.924, 5.962, 18.012], [6.556, 4.816, 21.956], [8.462, 3.237, 19.361], [4.807, 7.041, 17.512], [8.274, 8.491, 19.287], [9.505, 5.345, 15.927], [3.016, 0.388, 17.759], [6.493, 9.81, 19.8], [8.315, 8.646, 21.484], [8.141, 9.986, 17.699], [1.305, 5.926, 21.676], [10.056, 10.061, 21.969], [1.307, 8.647, 21.483], [1.141, 3.281, 19.436], [10.118, 4.673, 19.827], [10.06, 8.694, 23.446], [3.055, 8.695, 23.439], [8.305, 2.15, 23.061], [3.053, 3.448, 23.431], [8.251, 7.21, 17.66], [6.609, 5.848, 18.026], [10.054, 3.446, 23.436], [4.804, 0.677, 21.672], [10.028, 9.734, 19.806], [3.51, 6.971, 14.821], [4.766, 9.616, 17.65], [10.044, 2.078, 19.782], [4.712, 8.349, 19.391], [10.342, 3.24, 16.055], [4.807, 5.93, 21.668], [1.204, 6.904, 17.767], [6.553, 3.447, 23.427], [3.057, 4.2, 19.69], [3.053, 10.064, 21.965], [4.577, 8.329, 15.887], [3.06, 6.253, 23.484], [6.53, 4.598, 19.887], [8.307, 0.673, 21.677], [9.085, 2.479, 17.443], [0.361, 1.316, 15.839], [4.354, 3.287, 13.985], [3.055, 1.007, 23.487], [6.497, 7.299, 19.489], [1.303, 0.675, 21.678], [4.802, 3.403, 21.473], [6.555, 10.064, 21.965], [1.768, 1.677, 18.524], [6.557, 6.253, 23.484], [4.569, 1.668, 18.358], [8.311, 3.398, 21.475], [8.308, 5.926, 21.672], [6.35, 0.524, 18.128], [5.016, 3.263, 19.476], [4.804, 2.153, 23.057], [4.808, 7.399, 23.063], [10.056, 6.251, 23.489], [10.057, 4.813, 21.961], [8.261, 4.765, 18.147], [1.307, 7.398, 23.067], [0.822, 4.226, 17.605], [6.558, 8.695, 23.436], [3.144, 9.834, 19.762], [4.806, 8.652, 21.48], [6.553, 1.006, 23.485], [1.3, 8.323, 19.31], [3.24, 4.436, 16.072], [4.887, 2.958, 16.132], [0.28, 1.397, 12.586], [6.338, 8.596, 15.251], [2.979, 8.354, 13.142], [2.839, 4.972, 14.158], [1.448, 9.6, 17.73], [10.218, 0.614, 18.068], [9.029, 10.14, 13.566], [7.774, 10.126, 15.32], [1.965, 0.95, 14.402], [5.084, 4.385, 17.877], [3.288, 9.603, 14.998], [3.002, 5.629, 17.824], [1.037, 3.631, 14.278], [3.407, 1.611, 12.203], [10.04, 3.362, 12.718], [9.959, 7.315, 19.538], [7.88, 5.634, 13.711], [5.991, 2.17, 12.191]]}, "notes_on_the_results": {"known_limit": "Where our DFT code holds a lanthanide's 4f shell in the core, it uses pslibrary's PAW files with an added f projector. That projector was set by agreement with VASP, so a repeat in VASP isn't wholly independent. "}, "run_times": ["melt and quench of 2 cells with the learned potential PET-MAD, 64 runs (164 atoms): 2,118 to 5,476 s each on 4 vCPUs (AMD EPYC, Intel Xeon).", "r²SCAN relaxation in VASP, 128 runs (164 atoms): 1,031 to 5,583 s each on 16 vCPUs (AMD EPYC, Intel Xeon).", "HSE06 single point in VASP, 4 runs (164 atoms): 1,487 to 2,239 s each on 16 vCPUs (AMD EPYC)."]}